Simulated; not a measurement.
{"formula": "NiSnO3", "space_group": "R3c", "property": "Bader charges", "method": {"name": "r²SCAN+U (U = 2.4 eV on Ni), with Bader's analysis of the density", "program": "our DFT code", "known_error": "In our tests on over 100 crystals, our DFT code's and VASP's mean charges of an element differed by 0.01 e in the median, and by about 0.3 e at most, in perchlorates, where our DFT code's match a calculation with all the electrons."}, "notes": ["A Bader charge is not an oxidation state: in a salt it's usually smaller, and in an alloy it also counts how the atoms share the space.", "Our own script averages the atoms' charges, and gives any maximum of the density on a bond between two like atoms of a non-metal or metalloid to those atoms.", "The values leave out spin–orbit coupling.", "The remaining notes are on the crystal's structure and ground state.", "In our tests on oxides of divalent Mn or Ni, the gap in r²SCAN with a U was mostly too narrow, by up to 1.8 eV.", "r²SCAN+U can choose the wrong magnetic order, or give one to a crystal that really has none."], "caution": "The crystal's structure or ground state is in some doubt; see the notes after the results.", "values": {"mean_charges_e": {"Ni": 1.32, "Sn": 2.56, "O": -1.29}, "mean_basin_volumes_Å3": {"Ni": 9.0, "Sn": 10.1, "O": 12.0}}, "structure": {"cell": {"a": 5.221, "c": 14.012}, "sites": [["Ni", "6a", 0, 0, 0], ["Sn", "6a", 0, 0, 0.2048], ["O", "18b", 0.0332, 0.3647, 0.2691]], "relaxed_in": "r²SCAN+U (U = 2.4 eV on Ni)", "starting_structure": "a calculated one from the Alexandria database"}, "ground_state": {"method": "r²SCAN+U", "program": "our DFT code", "energy_above_hull_meV_per_atom": 22, "magnetic_order": "antiferromagnetic"}, "notes_on_the_results": {"notes": ["The remaining notes are on the crystal's structure and ground state.", "Learned potentials relaxed some other structures of this formula and put them higher, and DFT didn't calculate them, so one may still be lower."]}, "run_times": {"this_property": ["Our DFT code, r²SCAN+U single point with Bader charges (10 atoms, 7×7×7 k-mesh, spin-polarised): 97 s on 4 vCPUs (AMD EPYC)."]}}